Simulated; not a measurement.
{"formula": "SrCo2(PO4)2·2H2O", "space_group": "C2/m", "property": "Bader charges", "method": {"name": "r²SCAN+U (U = 2.3 eV on Co), with Bader's analysis of the density", "program": "our DFT code", "known_error": "In our tests on over 100 crystals, our DFT code's and VASP's mean charges of an element differed by 0.01 e in the median, and by about 0.3 e at most, in perchlorates, where our DFT code's match a calculation with all the electrons."}, "notes": ["Sites are numbered by element in the order of the structure's list, and are given only where an element's atoms differ by 0.05 e or more.", "A Bader charge is not an oxidation state: in a salt it's usually smaller, and in an alloy it also counts how the atoms share the space.", "Our own script averages the atoms' charges, and gives any maximum of the density on a bond between two like atoms of a non-metal or metalloid to those atoms.", "The remaining notes are on the crystal's structure and ground state.", "In our tests on oxides, the gap in r²SCAN with a U missed measured ones by 0.5 eV on average, and was about as often too wide as too narrow.", "r²SCAN+U can choose the wrong magnetic order, or give one to a crystal that really has none."], "values": {"mean_charges_e": {"Sr": 1.71, "Co": 1.47, "H": 0.65, "P": 3.86, "O": -1.5}, "charges_of_unlike_sites_e": {"H1": 0.61, "H2": 0.68, "O1": -1.27, "O2": -1.57, "O3": -1.54, "O4": -1.55}, "mean_basin_volumes_Å3": {"Sr": 17.2, "Co": 9.0, "H": 1.4, "P": 2.8, "O": 13.8}}, "structure": {"cell": {"a": 8.932, "b": 6.115, "c": 7.429, "beta": 114.27}, "sites": [["Sr", "2a", 0, 0, 0], ["Co", "4f", 0.25, 0.25, 0.5], ["H", "4i", 0.071, 0, 0.6357], ["H", "4i", 0.25, 0, 0.7897], ["P", "4i", 0.4119, 0, 0.2197], ["O", "4i", 0.1803, 0, 0.6389], ["O", "4i", 0.294, 0, 1.0021], ["O", "4i", 0.2988, 0, 0.3354], ["O", "8j", 0.0196, 0.2915, 0.2708]], "relaxed_in": "r²SCAN+U (U = 2.3 eV on Co)", "starting_structure": "a calculated one from the Open Quantum Materials Database"}, "ground_state": {"method": "r²SCAN+U", "program": "our DFT code", "energy_above_hull_meV_per_atom": 9, "magnetic_order": "antiferromagnetic"}, "run_times": {"this_property": ["Our DFT code, r²SCAN+U single point with Bader charges (38 atoms, 120 k-points, spin-polarised): 2.0 min on 16 vCPUs (Intel Xeon)."]}}